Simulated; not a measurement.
{"formula": "La2MgPtO6", "space_group": "P2_1/c", "property": "point defect", "of": {"defect": "Cr on Mg's site"}, "method": {"name": "r²SCAN supercell at one k-point, searched from several starting structures in PBEsol, corrected for its size, and set against HSE06's band edges", "program": "VASP 6.6.1, with our DFT code for the band edges and the permittivity, and pydefect 0.10.1 for the correction", "known_error": "Twenty-nine levels of Ti to Cu, nearly all in tetrahedral semiconductors, were 0.2 eV from measured ones on average, but both in gaps of over 3.5 eV were 0.8 too high; formation energies were 0.5 eV off for Schottky and Frenkel pairs, nearly all in halides, and a like calculation of neutral oxygen vacancies was 0.8 eV off."}, "notes": ["Charges from +4 to −4 were calculated, in a supercell of 80 atoms whose images lie 11.2 Å apart. There, at one mean-value k-point, away from Γ, VASP relaxed 54 defect structures with PBEsol, and then, with r²SCAN, the best at each charge that the defect held. A relaxation stops, often at its first step in the second functional, once it is predicted to gain under 4 meV more in the first or 8 meV in the second, and that gain is counted. One that runs out of steps may have up to 50 meV left. The size correction (after Kumagai and Oba) uses a static permittivity of 18.6 to 19.2 by axis.", "The band edges are HSE06's, by our DFT code, 3.9 eV apart. Aligned by the mean electrostatic potential, HSE06's valence-band top lies 0.86 eV below r²SCAN's, and its conduction-band bottom 0.48 eV above r²SCAN's, whose gap is 2.56 eV with the supercell's settings. These values leave out spin–orbit coupling, which narrows the ground state's gap by 0.09 eV. Unless it is said below, a deep level stays put while those edges move, so its depth changes by that edge's shift.", "Only the nearest neighbours are listed, so longer bonds may be left out.", "The remaining notes are on the crystal's structure and ground state.", "In our tests on compounds of Rh, Ir, Pd, Pt or Au with oxygen or a halogen, the gap in r²SCAN was typically 30 to 50% narrower than HSE06's, which may itself be too wide."], "caution": "Some of these results are doubtful; see the notes after them.", "structure": {"cell": {"a": 5.589, "b": 5.642, "c": 9.692, "beta": 125.23}, "sites": [["La", "4e", 0.2589, 0.0414, 0.7498], ["Mg", "2a", 0, 0, 0], ["Pt", "2d", 0.5, 0, 0.5], ["O", "4e", 0.1695, 0.0187, 0.2519], ["O", "4e", 0.2567, 0.7087, 0.0443], ["O", "4e", 0.3372, 0.2129, 0.0446]], "relaxed_in": "r²SCAN", "starting_structure": "a calculated one from the Open Quantum Materials Database"}, "values": {"stable_charges": null, "transition_levels": null, "formation_energy_with_fermi_level_at_valence_band_top_eV": null, "formation_energy_with_fermi_level_in_mid_gap_eV": null}, "ground_state": {"method": "r²SCAN", "program": "our DFT code", "energy_above_hull_meV_per_atom": 0, "magnetic_order": "none"}, "notes_on_the_results": {"notes": ["The defect's levels aren't settled, since at a charge of −2 a run didn't finish or didn't settle.", "The study goes on without counting those runs of the defect, so none of the numbers below is settled. As the Fermi level rises through the gap, the defect's charge goes from +2 to +1, then −1, then −2, then −4. (+2/+1) lies 0.66 eV above the valence-band top and 3.24 eV below the conduction-band bottom. (+1/−1) lies 2.77 eV above the valence-band top and 1.13 eV below the conduction-band bottom. It takes more than one electron at once (negative U), and there the charge 0 lies 0.10 eV higher. (−1/−2) lies 2.91 eV above the valence-band top and 0.99 eV below the conduction-band bottom. (−2/−4) lies 3.02 eV above the valence-band top and 0.88 eV below the conduction-band bottom. It takes more than one electron at once, but there the charge −3 lies 0.04 eV higher, so near that a negative U isn't shown.", "At a charge of +2, with two unpaired electrons and 91% of the atoms' spin on one Cr, it has 6 O at 1.95 Å, where Mg had 6 O at 2.06 Å. At a charge of +1, with three unpaired electrons and 95% of the atoms' spin on one Cr, it has 6 O at 2.00 Å, where Mg had 6 O at 2.06 Å. At a charge of −1, with three unpaired electrons and 58% of the atoms' spin on one Cr, it has 6 O at 1.90 to 2.03 Å, where Mg had 6 O at 2.06 Å. At a charge of −2, with two unpaired electrons and 48% of the atoms' spin on one Cr, it has 6 O at 1.89 to 2.03 Å, where Mg had 6 O at 2.06 Å. At a charge of −4, with two unpaired electrons and 71% of the atoms' spin on one Cr, it has 6 O at 1.83 to 2.04 Å, where Mg had 6 O at 2.06 Å, and 3 O atoms have moved 0.7 to 0.9 Å off their sites.", "Formation energy, not settled: 1.10 eV with the Fermi level in mid-gap (−1.51 eV at the valence-band top and −1.95 eV at the conduction-band bottom), under the conditions of growth that favour the defect most, with chemical potentials, counted from the elements at 0 K, of −4.81 eV for Cr and −5.01 eV for Mg, in equilibrium with elemental Pt and solid La₂CrO₆ from the Materials Project. Where the energy is below zero, the defect would form until it had moved the Fermi level.", "At a charge of −1 the defect can capture a hole from the valence-band top, which frees 2.67 eV. Its luminescence isn't settled, since its levels aren't, so these numbers are only for information. The atoms then move, by 4.0 amu^½ Å in mass-weighted distance, and give 0.86 eV to phonons, so the emission peaks at 1.81 eV. Of that relaxation, 0.20 eV is the correction for the cell's size, mostly for the ions' polarisation beyond it. The motion and its forces are only those within the cell. By the forces that set off that motion, the phonons' mean energy is 42 meV, and so the Huang–Rhys factor is 21. That makes the band 0.44 eV wide at half its height in the cold, and 0.54 eV at 300 K. The two states' parabolas cross 0.96 eV up, which is the classical barrier to capture without light. Any error in HSE06's gap passes into these energies. This capture is at the level (0/−1), 2.67 eV above the valence-band top and 1.23 eV below the conduction-band bottom. That isn't among the levels above, since the state at a charge of 0 misses being stable by 0.10 eV where it comes nearest. In that state, with four unpaired electrons and 79% of the atoms' spin on one Cr, it has 6 O at 2.01 Å, where Mg had 6 O at 2.06 Å.", "At a charge of −1 and −2 at least one starting structure didn't settle, or rearranged the whole cell, and is left out. Where Cr has a partly filled d or f shell, its levels are less sure, since r²SCAN misplaces such a shell. The spin isn't settled, since with five unpaired electrons the charge of −1 lies only about 0.01 eV higher than with three; and with four unpaired electrons the charge of −2 lies only about 0.03 eV higher than with two; and with four unpaired electrons the charge of −4 lies only about 0.09 eV higher than with two. At a charge of +4 a state with four unpaired electrons lay lowest in PBEsol, but had some of its charge in a band. So the one that was kept, with no unpaired electrons, may be an excited state, and that charge more stable than it seems. Not every starting structure settled in the search for a distortion that traps an electron at a charge of +4, so a lower state at a charge of +3 may have been missed."]}, "run_times": {"this_property": ["Our DFT code, r²SCAN single point (20 atoms, 36 k-points): 13 s on 4 vCPUs (AMD EPYC).", "Our DFT code, HSE06 single point with band energies (20 atoms, 32 k-points, bands at 1 k-point): 1.9 min on 16 vCPUs (AMD EPYC).", "Our DFT code, r²SCAN single point with band energies (20 atoms, 72 k-points, bands at 4 k-points): 22 s on 4 vCPUs (AMD EPYC).", "Our DFT code, r²SCAN DFPT Γ-point phonons, permittivity and Born charges with their ground state (20 atoms, 75 k-points, further k-points of its own for the field's response): 63 s on 16 vCPUs (AMD EPYC).", "pydefect, finite-size charge corrections, 60 runs: 2 to 3 s each on 4 vCPUs, summing to 2.2 min.", "Its runs, timed or not, include those on the perfect crystal, and any on an element, but not those behind its hull of competing phases."]}}